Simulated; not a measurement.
{"subject": "A step of wet etching: the Ge–O bond of Ge(OH)₃–OSiH₃, attacked in water by water, with 3 further water molecules", "context": "The cluster is a free molecule that stands for one site of SiGe's oxide, with no lattice to hold it. The etchant is met in rinses and every aqueous bath. Clusters and etchants are crossed systematically, so this needn't be a workable etch, and one step's rate isn't a film's etch rate.", "cluster_smiles": "[OH][Ge:1]([OH])([OH])[O:2][SiH3]", "etchant_smiles": "[OH2:3]", "numbered_atoms": "1 is the centre, 2 leaves it, and 3 or an atom like it attacks. Protons on N, O, S and halogens are free to move, so the names are of the starting forms.", "total_charge": 0, "method": {"search": "A learned potential (OrbMol-v2), with a correction for the solvent that we fitted to DFT, searched at random for the complexes, intermediates and saddles, with protons passing directly or by way of the other molecules. It kept only paths on which the named etchant breaks the named bond, though a water may bind the centre too, and which leave the cluster's other bonds whole. So an attack by another of the molecules, on another bond or on a capping group may be faster. Most of that search ran on a quicker network that we taught to copy the potential, which then refined the lowest. All structures are closed shells, so no path by way of radicals, or of the solid's own electrons and holes, was searched.", "structures_and_vibrations": "B3LYP-D4 in PySCF, in a C-PCM continuum of water with SMD's radii (but at least 2 Å for metals), then converged the lowest candidates, followed each saddle downhill to both its ends by relaxations in short steps, and gave the vibrations, by differences of its forces. Its basis is def2-SVP on H to F, and def2-TZVP on heavier atoms without the main groups' f functions, with diffuse functions on N, chalcogens and halogens. Every structure, vibration and energy here is from DFT or beyond. ", "energies": "Final energies are single points by PySCF, in the def2-TZVPD basis with density fitting, in SMD's continuum of water at 25 °C, with SMD18's radii for Br and I and at least 2 Å for each metal. Elements past Kr have def2's scalar-relativistic core potentials, and there is no other relativity, no spin–orbit coupling and no counterpoise correction. The second continuum is C-PCM, with 1.2 times the van der Waals radii (1.32 Å for H, and at least 2.4 Å for metals) and no surface tensions. The values in a vacuum are on the same structures. There most ions with two or more negative charges don't bind their last electrons, which only the basis holds in. CCSD(T) is a composite estimate of its basis limit in a vacuum, with ωB97M-V's solvation energy added: Hartree–Fock in quadruple zeta, MP2's correlation extrapolated from triple and quadruple zeta (both by PySCF), and Psi4's DLPNO-CCSD(T) less its local MP2 in triple zeta, with its normal cut-offs, but for a tight one on pairs and looser ones on triples. The bases are jun-cc-pV(n+d)Z for H, B to F and Al to Cl, cc-pwCVnZ for the d block, and aug-cc-pwCVnZ less its highest diffuse shell for the heavier p block, with core potentials from Cu on. The d block's outer cores and the heavier p block's d shells are correlated, and other cores are frozen. On 14 small reactions of ours, the local approximation was 0.014 eV (0.6% of their mean size) from canonical CCSD(T) on average, and at most 0.04 eV (3%), and bound every complex a little too weakly.", "charges_and_bond_orders": "Charges, Wiberg's bond orders (both in intrinsic atomic orbitals) and frontier levels are ωB97M-V's in SMD. Atoms are numbered by their lines in that point's own structure, and angles are in degrees.", "free_energies": "A free energy adds to each method's energy the zero-point and thermal terms of a rigid rotor and harmonic oscillator, with Grimme's free-rotor entropy for soft modes, at 1 mol/L. Each state is the lowest arrangement that was found for it, with no symmetry number or entropy of conformers, so values are for one bond. Changes of conformer and of hydrogen bonds, the moves of protons away from an intermediate's centre or within the reactants' and products' complexes, and a metal's uptake of water are all taken to be fast.", "barriers_and_rates": "The barrier is the largest rise in free energy along the path, from the separate reactants, their complex, or any intermediate that is reached before that rise's top. B3LYP-D4, with estimated thermal terms, judges which minima off the path are so reached. But where such a minimum seemed deep enough to raise the barrier, and its way in lay within about 30 kJ/mol of that top, ωB97M-V at 25 °C settles it for all methods. Every method's barrier is along the path that is lowest by ωB97M-V, which needn't be its own lowest. Rates are Eyring's, with no tunnelling or recrossing. The continuum is that of pure water at 25 °C at every temperature, which is a rough stand-in for a hot or concentrated bath, and its own entropy is counted in the energy. Bringing molecules together costs a gas's entropy here, so a barrier from the separate reactants probably grows too fast with temperature, by roughly 15 kJ/mol in 100 K, and these rates give no reliable activation energy."}, "known_errors": "These calculations missed their check against measurements, in every method. On 31 measured rates of molecules in water, ωB97M-V's barriers are 13 kJ/mol (17%) off on average, which is over a hundredfold in rate. It orders 49 of 53 clearly different pairs of molecules' rates rightly, but its differences are about as far off as the measured ones are large. Against 19 etch rates of Si, Ge and their compounds, each taken as one site's barrier, it's 27 kJ/mol (30%) off, and orders only 16 of 21 clear pairs rightly, so it doesn't predict selectivities. Its 22 activation energies are 30 kJ/mol (51%) too low on average. No molecule tested an oxidation, fluoride's attack on Si, or any bond of Si or Ge but Si–O, and nothing tested HfO₂, ZrO₂, a low-k film or any III–V compound but AlN. In our own tests, three new searches in place of the one, with an earlier and less thorough way of following them up, moved 102 barriers by 4 kJ/mol (6%) on average, 13 of them by over 10, and by at most 26. Converging and vibrating the structures again in a triple-zeta basis on every atom moved 21 smaller cases' barriers by 1.2 kJ/mol (1.4%) on average, and by at most 4. The forces leave out the grid's response. Adding it, on a finer grid, moved 34 structures' free energies by 0.3 kJ/mol on average (0.4% of a typical barrier), and by at most 3.", "separate_reactants": {"about": "The zero of every level is the cluster alone at 1 mol/L, and the etchant together with its waters at 13.8 mol/L, which is pure water's 55.3 shared among such clusters, each in the continuum.", "cluster": {"centre": "Ge2", "centre's_charge": 1.8, "centre's_neighbours": [{"atoms": "Ge2–O5", "group": "O(Si), which leaves", "length_ang": 1.762, "bond_order": 0.74, "charge": -0.98, "hydrogen_bonds_accepted": 0}, {"atoms": "Ge2–O1", "group": "OH", "length_ang": 1.772, "bond_order": 0.78, "charge": -0.86, "hydrogen_bonds_accepted": 0, "angle_from_the_leaving_atom": 102}, {"atoms": "Ge2–O3", "group": "OH", "length_ang": 1.771, "bond_order": 0.78, "charge": -0.87, "hydrogen_bonds_accepted": 0, "angle_from_the_leaving_atom": 113}, {"atoms": "Ge2–O4", "group": "OH", "length_ang": 1.771, "bond_order": 0.78, "charge": -0.87, "hydrogen_bonds_accepted": 0, "angle_from_the_leaving_atom": 112}], "highest_filled_eV": -11.138, "lowest_empty_eV": 0.47, "imaginary_modes_counted_as_real_per_cm": ["2i"]}, "etchant_with_its_waters": {"molecules": "4 H₂O", "highest_filled_eV": -11.552}}, "mechanism": "associative: the centre takes a new group, and the bond breaks afterwards", "lowest_path_found": [{"point": "the reactants' complex", "molecules": "GeSiH₆O₄ + 4 H₂O", "free_energy_at_25_C_kJ_per_mol": {"ωB97M-V": 14.7, "PBE0-D3(BJ)": 9.7, "r²SCAN-D4": 8.4, "LC-ωPBE-D3(BJ)": 16.8, "CCSD(T)": 16.9, "ωB97M-V in C-PCM": 14.6}, "energy_without_thermal_terms_by_ωB97M-V_kJ_per_mol": -41.0, "centre": "Ge2", "centre's_charge": 1.78, "centre's_neighbours": [{"atoms": "Ge2–O5", "group": "O(Si), which leaves", "length_ang": 1.789, "bond_order": 0.68, "charge": -0.98, "hydrogen_bonds_accepted": 1}, {"atoms": "Ge2–O1", "group": "OH", "length_ang": 1.76, "bond_order": 0.81, "charge": -0.89, "hydrogen_bonds_accepted": 0, "angle_from_the_leaving_atom": 109}, {"atoms": "Ge2–O3", "group": "OH", "length_ang": 1.772, "bond_order": 0.79, "charge": -0.86, "hydrogen_bonds_accepted": 0, "angle_from_the_leaving_atom": 110}, {"atoms": "Ge2–O4", "group": "OH", "length_ang": 1.762, "bond_order": 0.81, "charge": -0.89, "hydrogen_bonds_accepted": 0, "angle_from_the_leaving_atom": 108}], "imaginary_modes_counted_as_real_per_cm": ["6i"]}, {"point": "saddle 1", "what": "Between the two ends of its descents, Ge2–O8 forms.", "unstable_mode_per_cm": "39i", "that_mode_mostly_changes": ["Ge2–O8"], "free_energy_at_25_C_kJ_per_mol": {"ωB97M-V": 26.7, "PBE0-D3(BJ)": 28.3, "r²SCAN-D4": 24.4, "LC-ωPBE-D3(BJ)": 31.5, "CCSD(T)": 33.1, "ωB97M-V in C-PCM": 25.6}, "energy_without_thermal_terms_by_ωB97M-V_kJ_per_mol": -28.2, "centre": "Ge2", "centre's_charge": 1.78, "centre's_neighbours": [{"atoms": "Ge2–O5", "group": "O(Si), which leaves", "length_ang": 1.77, "bond_order": 0.73, "charge": -0.98, "hydrogen_bonds_accepted": 0}, {"atoms": "Ge2–O1", "group": "OH", "length_ang": 1.77, "bond_order": 0.79, "charge": -0.86, "hydrogen_bonds_accepted": 0, "angle_from_the_leaving_atom": 102}, {"atoms": "Ge2–O3", "group": "OH", "length_ang": 1.785, "bond_order": 0.74, "charge": -0.84, "hydrogen_bonds_accepted": 1, "angle_from_the_leaving_atom": 107}, {"atoms": "Ge2–O4", "group": "OH", "length_ang": 1.78, "bond_order": 0.75, "charge": -0.83, "hydrogen_bonds_accepted": 1, "angle_from_the_leaving_atom": 103}, {"atoms": "Ge2–O8", "group": "OH₂", "length_ang": 2.746, "bond_order": 0.09, "charge": -0.79, "hydrogen_bonds_accepted": 0, "angle_from_the_leaving_atom": 176}]}, {"point": "intermediate 1", "what": "an adduct", "molecules": "GeSiH₈O₅ + 3 H₂O", "free_energy_at_25_C_kJ_per_mol": {"ωB97M-V": 26.1, "PBE0-D3(BJ)": 27.7, "r²SCAN-D4": 18.6, "LC-ωPBE-D3(BJ)": 31.2, "CCSD(T)": 40.2, "ωB97M-V in C-PCM": 28.7}, "energy_without_thermal_terms_by_ωB97M-V_kJ_per_mol": -39.0, "centre": "Ge2", "centre's_charge": 1.74, "centre's_neighbours": [{"atoms": "Ge2–O5", "group": "O(Si), which leaves", "length_ang": 1.833, "bond_order": 0.63, "charge": -1.0, "hydrogen_bonds_accepted": 0}, {"atoms": "Ge2–O1", "group": "OH", "length_ang": 1.792, "bond_order": 0.75, "charge": -0.87, "hydrogen_bonds_accepted": 0, "angle_from_the_leaving_atom": 97}, {"atoms": "Ge2–O3", "group": "OH", "length_ang": 1.801, "bond_order": 0.71, "charge": -0.85, "hydrogen_bonds_accepted": 1, "angle_from_the_leaving_atom": 95}, {"atoms": "Ge2–O4", "group": "OH", "length_ang": 1.804, "bond_order": 0.71, "charge": -0.83, "hydrogen_bonds_accepted": 1, "angle_from_the_leaving_atom": 94}, {"atoms": "Ge2–O8", "group": "OH₂", "length_ang": 2.093, "bond_order": 0.35, "charge": -0.7, "hydrogen_bonds_accepted": 0, "angle_from_the_leaving_atom": 177}]}, {"point": "saddle 2", "what": "Between the two ends of its descents, H22 moves from O9 to O10 and H24 moves from O10 to O7.", "unstable_mode_per_cm": "612i", "that_mode_mostly_changes": ["O7–H24", "O10–H24"], "free_energy_at_25_C_kJ_per_mol": {"ωB97M-V": 48.6, "PBE0-D3(BJ)": 42.0, "r²SCAN-D4": 27.3, "LC-ωPBE-D3(BJ)": 49.1, "CCSD(T)": 70.4, "ωB97M-V in C-PCM": 51.7}, "energy_without_thermal_terms_by_ωB97M-V_kJ_per_mol": -11.0, "note": "By ωB97M-V, with the thermal terms, it lies under a neighbouring minimum, and so is no barrier from that side.", "centre": "Ge2", "centre's_charge": 1.72, "centre's_neighbours": [{"atoms": "Ge2–O5", "group": "O(Si), which leaves", "length_ang": 1.878, "bond_order": 0.57, "charge": -1.02, "hydrogen_bonds_accepted": 0}, {"atoms": "Ge2–O1", "group": "OH", "length_ang": 1.81, "bond_order": 0.72, "charge": -0.89, "hydrogen_bonds_accepted": 0, "angle_from_the_leaving_atom": 92}, {"atoms": "Ge2–O3", "group": "OH", "length_ang": 1.825, "bond_order": 0.67, "charge": -0.84, "hydrogen_bonds_accepted": 1, "angle_from_the_leaving_atom": 90}, {"atoms": "Ge2–O4", "group": "OH", "length_ang": 1.832, "bond_order": 0.66, "charge": -0.85, "hydrogen_bonds_accepted": 1, "angle_from_the_leaving_atom": 90}, {"atoms": "Ge2–O9", "group": "OH", "length_ang": 1.91, "bond_order": 0.54, "charge": -0.84, "hydrogen_bonds_accepted": 1, "angle_from_the_leaving_atom": 178}], "other_changing_bonds": [{"atoms": "O7–H24", "length_ang": 1.243, "bond_order": 0.39}, {"atoms": "O9–H22", "length_ang": 1.477, "bond_order": 0.22}, {"atoms": "O10–H22", "length_ang": 1.047, "bond_order": 0.62}, {"atoms": "O10–H24", "length_ang": 1.181, "bond_order": 0.45}]}, {"point": "intermediate 2", "what": "an adduct", "molecules": "GeSiH₇O₅⁻ + H₃O⁺ + 2 H₂O", "free_energy_at_25_C_kJ_per_mol": {"ωB97M-V": 51.8, "PBE0-D3(BJ)": 46.9, "r²SCAN-D4": 34.0, "LC-ωPBE-D3(BJ)": 54.0, "CCSD(T)": 72.1, "ωB97M-V in C-PCM": 55.4}, "energy_without_thermal_terms_by_ωB97M-V_kJ_per_mol": -16.4, "centre": "Ge2", "centre's_charge": 1.72, "centre's_neighbours": [{"atoms": "Ge2–O5", "group": "O(Si), which leaves", "length_ang": 1.881, "bond_order": 0.57, "charge": -1.02, "hydrogen_bonds_accepted": 0}, {"atoms": "Ge2–O1", "group": "OH", "length_ang": 1.811, "bond_order": 0.72, "charge": -0.89, "hydrogen_bonds_accepted": 0, "angle_from_the_leaving_atom": 91}, {"atoms": "Ge2–O3", "group": "OH", "length_ang": 1.828, "bond_order": 0.66, "charge": -0.84, "hydrogen_bonds_accepted": 1, "angle_from_the_leaving_atom": 90}, {"atoms": "Ge2–O4", "group": "OH", "length_ang": 1.845, "bond_order": 0.63, "charge": -0.83, "hydrogen_bonds_accepted": 1, "angle_from_the_leaving_atom": 89}, {"atoms": "Ge2–O9", "group": "OH", "length_ang": 1.888, "bond_order": 0.58, "charge": -0.87, "hydrogen_bonds_accepted": 1, "angle_from_the_leaving_atom": 178}]}, {"point": "saddle 3", "what": "Between the two ends of its descents, H22 moves from O9 to O5.", "unstable_mode_per_cm": "528i", "that_mode_mostly_changes": ["O9–H22", "O5–H22"], "free_energy_at_25_C_kJ_per_mol": {"ωB97M-V": 46.4, "PBE0-D3(BJ)": 43.5, "r²SCAN-D4": 31.3, "LC-ωPBE-D3(BJ)": 48.7, "CCSD(T)": 62.9, "ωB97M-V in C-PCM": 44.5}, "energy_without_thermal_terms_by_ωB97M-V_kJ_per_mol": -10.3, "note": "By ωB97M-V, with the thermal terms, it lies under a neighbouring minimum, and so is no barrier from that side.", "centre": "Ge2", "centre's_charge": 1.73, "centre's_neighbours": [{"atoms": "Ge2–O5", "group": "OH(Si), which leaves", "length_ang": 1.991, "bond_order": 0.42, "charge": -0.89, "hydrogen_bonds_accepted": 0}, {"atoms": "Ge2–O1", "group": "OH", "length_ang": 1.816, "bond_order": 0.69, "charge": -0.84, "hydrogen_bonds_accepted": 1, "angle_from_the_leaving_atom": 86}, {"atoms": "Ge2–O3", "group": "OH", "length_ang": 1.86, "bond_order": 0.64, "charge": -0.92, "hydrogen_bonds_accepted": 0, "angle_from_the_leaving_atom": 177}, {"atoms": "Ge2–O4", "group": "OH", "length_ang": 1.805, "bond_order": 0.71, "charge": -0.87, "hydrogen_bonds_accepted": 0, "angle_from_the_leaving_atom": 84}, {"atoms": "Ge2–O7", "group": "OH", "length_ang": 1.813, "bond_order": 0.69, "charge": -0.84, "hydrogen_bonds_accepted": 1, "angle_from_the_leaving_atom": 86}], "other_changing_bonds": [{"atoms": "O5–H22", "length_ang": 1.181, "bond_order": 0.44}, {"atoms": "O9–H22", "length_ang": 1.237, "bond_order": 0.39}]}, {"point": "intermediate 3", "what": "an adduct", "molecules": "GeSiH₈O₅ + 3 H₂O", "free_energy_at_25_C_kJ_per_mol": {"ωB97M-V": 44.3, "PBE0-D3(BJ)": 45.1, "r²SCAN-D4": 35.4, "LC-ωPBE-D3(BJ)": 48.8, "CCSD(T)": 58.0, "ωB97M-V in C-PCM": 40.9}, "energy_without_thermal_terms_by_ωB97M-V_kJ_per_mol": -15.3, "centre": "Ge2", "centre's_charge": 1.74, "centre's_neighbours": [{"atoms": "Ge2–O5", "group": "OH(Si), which leaves", "length_ang": 2.055, "bond_order": 0.36, "charge": -0.84, "hydrogen_bonds_accepted": 0}, {"atoms": "Ge2–O1", "group": "OH", "length_ang": 1.809, "bond_order": 0.7, "charge": -0.84, "hydrogen_bonds_accepted": 1, "angle_from_the_leaving_atom": 85}, {"atoms": "Ge2–O3", "group": "OH", "length_ang": 1.845, "bond_order": 0.66, "charge": -0.92, "hydrogen_bonds_accepted": 0, "angle_from_the_leaving_atom": 175}, {"atoms": "Ge2–O4", "group": "OH", "length_ang": 1.795, "bond_order": 0.73, "charge": -0.86, "hydrogen_bonds_accepted": 0, "angle_from_the_leaving_atom": 82}, {"atoms": "Ge2–O7", "group": "OH", "length_ang": 1.809, "bond_order": 0.7, "charge": -0.84, "hydrogen_bonds_accepted": 1, "angle_from_the_leaving_atom": 85}]}, {"point": "saddle 4", "what": "Between the two ends of its descents, Ge2–O5 breaks.", "unstable_mode_per_cm": "69i", "that_mode_mostly_changes": ["Ge2–O5"], "free_energy_at_25_C_kJ_per_mol": {"ωB97M-V": 41.5, "PBE0-D3(BJ)": 44.4, "r²SCAN-D4": 37.4, "LC-ωPBE-D3(BJ)": 47.6, "CCSD(T)": 51.8, "ωB97M-V in C-PCM": 39.9}, "energy_without_thermal_terms_by_ωB97M-V_kJ_per_mol": -15.3, "note": "By ωB97M-V, with the thermal terms, it lies under a neighbouring minimum, and so is no barrier from that side.", "centre": "Ge2", "centre's_charge": 1.76, "centre's_neighbours": [{"atoms": "Ge2–O5", "group": "OH(Si), which leaves", "length_ang": 2.47, "bond_order": 0.16, "charge": -0.88, "hydrogen_bonds_accepted": 0}, {"atoms": "Ge2–O1", "group": "OH", "length_ang": 1.79, "bond_order": 0.73, "charge": -0.84, "hydrogen_bonds_accepted": 1, "angle_from_the_leaving_atom": 79}, {"atoms": "Ge2–O3", "group": "OH", "length_ang": 1.784, "bond_order": 0.76, "charge": -0.85, "hydrogen_bonds_accepted": 0, "angle_from_the_leaving_atom": 76}, {"atoms": "Ge2–O4", "group": "OH", "length_ang": 1.799, "bond_order": 0.73, "charge": -0.89, "hydrogen_bonds_accepted": 0, "angle_from_the_leaving_atom": 178}, {"atoms": "Ge2–O10", "group": "OH", "length_ang": 1.785, "bond_order": 0.74, "charge": -0.83, "hydrogen_bonds_accepted": 1, "angle_from_the_leaving_atom": 78}]}, {"point": "the products' complex", "molecules": "GeH₄O₄ + SiH₄O + 3 H₂O", "free_energy_at_25_C_kJ_per_mol": {"ωB97M-V": 23.9, "PBE0-D3(BJ)": 17.5, "r²SCAN-D4": 15.0, "LC-ωPBE-D3(BJ)": 25.9, "CCSD(T)": 26.6, "ωB97M-V in C-PCM": 28.0}, "energy_without_thermal_terms_by_ωB97M-V_kJ_per_mol": -33.7, "centre": "Ge2", "centre's_charge": 1.79, "centre's_neighbours": [{"atoms": "Ge2–O5", "group": "OH(Si), which leaves", "length_ang": 3.798, "bond_order": 0, "charge": -0.88, "hydrogen_bonds_accepted": 2}, {"atoms": "Ge2–O1", "group": "OH", "length_ang": 1.773, "bond_order": 0.79, "charge": -0.87, "hydrogen_bonds_accepted": 0}, {"atoms": "Ge2–O3", "group": "OH", "length_ang": 1.766, "bond_order": 0.79, "charge": -0.88, "hydrogen_bonds_accepted": 0}, {"atoms": "Ge2–O4", "group": "OH", "length_ang": 1.765, "bond_order": 0.8, "charge": -0.89, "hydrogen_bonds_accepted": 0}, {"atoms": "Ge2–O9", "group": "OH", "length_ang": 1.795, "bond_order": 0.72, "charge": -0.85, "hydrogen_bonds_accepted": 1}]}], "barrier": {"at_25_C_kJ_per_mol": {"ωB97M-V": 51.8, "PBE0-D3(BJ)": 46.9, "r²SCAN-D4": 37.4, "LC-ωPBE-D3(BJ)": 54.0, "CCSD(T)": 72.1, "ωB97M-V in C-PCM": 55.4}, "range_over_the_methods_kJ_per_mol": 34.7, "that_range_as_percent_of_ωB97M-V's_barrier": 67, "by_ωB97M-V_it_runs": "from the separate reactants to intermediate 2", "its_parts_by_ωB97M-V_kJ_per_mol": {"energy_in_a_vacuum": -31.1, "the_continuum": 14.7, "zero_point_energy": 13.7, "thermal_enthalpy": -6.2, "minus_T_times_entropy": 60.7}, "the_same_rise_by_the_structures'_B3LYP-D4_kJ_per_mol": 48.0}, "rates": [{"celsius": 25, "barrier_by_ωB97M-V_kJ_per_mol": 51.8, "log10_of_the_rate_per_second_in_pure_water": {"ωB97M-V": 3.7, "PBE0-D3(BJ)": 4.6, "r²SCAN-D4": 6.2, "LC-ωPBE-D3(BJ)": 3.3, "CCSD(T)": 0.2, "ωB97M-V in C-PCM": 3.1}}, {"celsius": 80, "barrier_by_ωB97M-V_kJ_per_mol": 63.1, "log10_of_the_rate_per_second_in_pure_water": {"ωB97M-V": 3.5, "PBE0-D3(BJ)": 4.3, "r²SCAN-D4": 5.9, "LC-ωPBE-D3(BJ)": 3.2, "CCSD(T)": 0.5, "ωB97M-V in C-PCM": 3.0}}, {"celsius": 160, "barrier_by_ωB97M-V_kJ_per_mol": 79.6, "log10_of_the_rate_per_second_in_pure_water": {"ωB97M-V": 3.4, "PBE0-D3(BJ)": 3.9, "r²SCAN-D4": 5.5, "LC-ωPBE-D3(BJ)": 3.1, "CCSD(T)": 0.9, "ωB97M-V in C-PCM": 2.9}}], "another_path": {"mechanism": "associative: the centre takes a new group, and the bond breaks afterwards", "points": ["the reactants' complex", "saddle 1", "intermediate 1", "saddle 2", "intermediate 2", {"point": "saddle 5", "what": "Between the two ends of its descents, Ge2–O5 breaks and H22 moves from O9 to O5.", "unstable_mode_per_cm": "463i", "that_mode_mostly_changes": ["O5–H22", "O9–H22"], "free_energy_at_25_C_kJ_per_mol": {"ωB97M-V": 51.9, "PBE0-D3(BJ)": 51.3, "r²SCAN-D4": 38.2, "LC-ωPBE-D3(BJ)": 54.7, "CCSD(T)": 68.9, "ωB97M-V in C-PCM": 59.1}, "energy_without_thermal_terms_by_ωB97M-V_kJ_per_mol": -2.9, "centre": "Ge2", "centre's_charge": 1.72, "centre's_neighbours": [{"atoms": "Ge2–O5", "group": "O(Si), which leaves", "length_ang": 2.031, "bond_order": 0.4, "charge": -0.92, "hydrogen_bonds_accepted": 1}, {"atoms": "Ge2–O1", "group": "OH", "length_ang": 1.798, "bond_order": 0.74, "charge": -0.89, "hydrogen_bonds_accepted": 0, "angle_from_the_leaving_atom": 89}, {"atoms": "Ge2–O3", "group": "OH", "length_ang": 1.85, "bond_order": 0.64, "charge": -0.93, "hydrogen_bonds_accepted": 0, "angle_from_the_leaving_atom": 176}, {"atoms": "Ge2–O4", "group": "OH", "length_ang": 1.809, "bond_order": 0.71, "charge": -0.87, "hydrogen_bonds_accepted": 0, "angle_from_the_leaving_atom": 84}, {"atoms": "Ge2–O10", "group": "OH", "length_ang": 1.818, "bond_order": 0.68, "charge": -0.85, "hydrogen_bonds_accepted": 1, "angle_from_the_leaving_atom": 86}], "other_changing_bonds": [{"atoms": "O5–H22", "length_ang": 1.25, "bond_order": 0.38}, {"atoms": "O9–H22", "length_ang": 1.169, "bond_order": 0.46}]}, "the products' complex"], "barrier_at_25_C_kJ_per_mol": {"ωB97M-V": 51.9, "PBE0-D3(BJ)": 51.3, "r²SCAN-D4": 38.2, "LC-ωPBE-D3(BJ)": 54.7, "CCSD(T)": 72.1, "ωB97M-V in C-PCM": 59.1}}, "net_reaction": {"about": "That bond's reaction with the neutral reagent, between separate molecules in the continuum with no explicit water, each at 1 mol/L but for water, which is pure. Against eight measured equilibria, ωB97M-V's net reactions are 28 kJ/mol (109%) too favourable for the four in which HF replaces a borate's OH, and 6 (47%) off on average for the rest.", "smiles": "O + [OH][Ge]([OH])([OH])[O][SiH3] >> O[SiH3] + [OH][Ge]([OH])([OH])[OH]", "free_energy_at_25_C_kJ_per_mol": {"ωB97M-V": 0.3, "PBE0-D3(BJ)": 0.3, "r²SCAN-D4": -0.8, "LC-ωPBE-D3(BJ)": 1.9, "CCSD(T)": 1.5, "ωB97M-V in C-PCM": 1.9}, "energy_without_thermal_terms_by_ωB97M-V_kJ_per_mol": 11.6}, "other_saddles_or_held_points": {"about": "These are the structures' own B3LYP-D4 energies, with no thermal terms, above the reactants' complex. None is on the paths above.", "list": [{"between": ["intermediate 3", "intermediate 1"], "is_a_saddle": true, "energy_kJ_per_mol": 53.2, "changing_bonds_ang": ["O–H 1.55", "O–H 1.21", "O–H 1.02", "O–H 1.56", "O–H 1.21", "O–H 1.02"]}, {"between": ["the products' complex", "intermediate 1"], "is_a_saddle": true, "energy_kJ_per_mol": 61.6, "changing_bonds_ang": ["O–H 1.55", "Ge–O 1.95", "O–H 1.54", "O–H 1.03", "O–H 1.21", "O–H 1.21", "O–H 1.03"]}]}, "starts_in_the_search": 10832, "series": ["Ge–OSiH₃, with OH or F on the centre, in which what changes is the number of F groups on the centre", "Ge(OH)₃–OSiH₃ with each etchant"], "structures_ang": {"the separate cluster": ["O 1.865 -1.162 -1.121", "Ge 0.266 -0.451 -0.840", "O -0.191 0.815 -1.991", "O -1.086 -1.580 -1.021", "O 0.420 0.152 0.808", "Si -0.483 0.978 1.921", "H 1.944 -1.561 -2.004", "H 0.478 1.516 -2.065", "H -0.996 -2.368 -0.460", "H -0.630 2.396 1.510", "H 0.240 0.899 3.210", "H -1.827 0.366 2.054"], "the reactants' complex": ["O -0.254 -0.774 1.921", "Ge 1.238 -0.377 1.076", "O 2.492 -0.570 2.312", "O 1.635 -1.393 -0.309", "O 1.169 1.325 0.529", "Si 1.893 2.738 1.008", "O -0.251 -1.291 -2.244", "O -2.407 -0.084 0.425", "O -2.410 -2.413 -1.042", "O -0.928 1.273 -1.398", "H -1.068 -0.511 1.415", "H 3.386 -0.626 1.936", "H 0.957 -1.355 -1.038", "H 1.589 3.019 2.432", "H 3.362 2.654 0.830", "H 1.338 3.810 0.150", "H -2.162 -3.147 -0.459", "H -0.046 -1.657 -3.117", "H -3.149 0.405 0.812", "H -1.980 0.522 -0.239", "H -2.530 -1.639 -0.442", "H -0.671 0.444 -1.860", "H -1.031 -1.800 -1.898", "H -0.173 1.447 -0.801"], "saddle 1": ["O -1.245 -2.710 -0.682", "Ge -0.292 -1.219 -0.646", "O -1.153 0.215 -1.268", "O 0.597 -0.861 0.854", "O 1.000 -1.575 -1.803", "Si 2.638 -1.407 -1.906", "O 2.013 1.559 0.905", "O -2.250 -0.814 1.236", "O -0.444 2.583 0.050", "O -2.124 1.787 2.052", "H -2.047 -2.604 -0.142", "H -1.069 0.283 -2.234", "H -0.032 -0.738 1.587", "H 3.316 -2.272 -0.909", "H 3.034 -1.816 -3.273", "H 3.037 0.003 -1.670", "H -0.698 1.815 -0.507", "H 1.612 0.662 0.889", "H -2.268 0.123 1.560", "H -2.292 -1.361 2.035", "H 0.464 2.351 0.353", "H -1.521 2.164 1.359", "H 2.672 1.546 0.194", "H -2.951 2.285 1.967"], "intermediate 1": ["O -1.353 -2.664 -0.545", "Ge -0.553 -1.063 -0.445", "O -1.249 0.343 -1.330", "O 0.596 -0.737 0.907", "O 0.769 -1.398 -1.671", "Si 2.397 -1.553 -1.606", "O 1.893 1.719 0.802", "O -2.136 -0.672 0.867", "O -0.592 2.713 0.047", "O -1.956 1.614 2.103", "H -0.838 -3.239 -1.134", "H -0.770 0.443 -2.170", "H 0.152 -0.668 1.767", "H 2.819 -2.595 -0.633", "H 2.871 -1.948 -2.956", "H 3.059 -0.274 -1.232", "H -0.860 1.958 -0.524", "H 1.512 0.811 0.831", "H -2.098 0.209 1.372", "H -2.272 -1.369 1.530", "H 0.338 2.491 0.289", "H -2.810 2.056 2.225", "H 2.558 1.681 0.098", "H -1.477 2.142 1.407"], "saddle 2": ["O -2.602 0.833 1.439", "Ge -1.095 0.429 0.520", "O -0.022 -0.983 0.949", "O -0.676 1.436 -0.951", "O -0.053 1.559 1.599", "Si 1.157 1.316 2.663", "O 0.861 -0.099 -2.513", "O 2.324 -1.014 -0.479", "O -2.113 -0.760 -0.574", "O -0.896 -1.758 -2.542", "H -2.382 1.480 2.127", "H -0.418 -1.812 0.637", "H -0.164 2.207 -0.654", "H 1.488 2.619 3.299", "H 0.788 0.362 3.745", "H 2.395 0.805 2.012", "H 0.337 0.594 -2.017", "H 1.526 -0.416 -1.835", "H 2.957 -0.392 -0.088", "H 1.542 -0.997 0.127", "H -2.953 -0.366 -0.854", "H -1.446 -1.398 -1.727", "H -0.567 -2.640 -2.300", "H 0.013 -1.005 -2.582"], "intermediate 2": ["O -2.610 0.864 1.443", "Ge -1.107 0.411 0.540", "O -0.027 -0.992 0.999", "O -0.640 1.402 -0.944", "O -0.064 1.559 1.605", "Si 1.172 1.338 2.643", "O 0.866 -0.059 -2.428", "O 2.260 -1.009 -0.489", "O -2.106 -0.771 -0.542", "O -0.940 -1.826 -2.665", "H -2.381 1.521 2.120", "H -0.424 -1.825 0.697", "H -0.131 2.174 -0.646", "H 1.507 2.653 3.255", "H 0.836 0.396 3.746", "H 2.399 0.828 1.971", "H 0.285 0.607 -1.903", "H 1.518 -0.422 -1.722", "H 2.914 -0.397 -0.116", "H 1.504 -1.008 0.154", "H -2.959 -0.385 -0.793", "H -1.429 -1.495 -1.850", "H -0.652 -2.727 -2.454", "H 0.207 -0.836 -2.619"], "saddle 3": ["O -1.745 -0.749 -0.132", "Ge -0.288 -0.730 -1.216", "O -1.237 -0.745 -2.815", "O 0.595 -2.284 -1.474", "O 0.790 -0.641 0.455", "Si 2.042 -1.648 0.907", "O 0.475 0.857 -1.648", "O -2.234 0.606 2.178", "O 0.328 1.236 1.907", "O 0.510 3.044 -0.027", "H -2.546 -0.742 -0.679", "H -1.744 -1.563 -2.929", "H 0.410 -2.644 -2.356", "H 1.567 -3.023 1.174", "H 3.120 -1.660 -0.107", "H 2.571 -1.068 2.166", "H 0.539 2.297 -0.676", "H 0.160 1.128 -2.526", "H -2.136 0.103 1.329", "H -2.873 1.310 1.985", "H -0.644 1.135 2.119", "H 0.567 0.273 1.169", "H 0.402 2.024 1.295", "H 1.371 3.484 -0.100"], "intermediate 3": ["O -1.700 -0.927 0.018", "Ge -0.462 -0.695 -1.280", "O -1.579 -0.892 -2.735", "O 0.589 -2.068 -1.763", "O 0.879 -0.613 0.275", "Si 2.243 -1.568 0.508", "O 0.068 1.004 -1.605", "O -2.111 0.497 2.320", "O 0.497 1.186 1.982", "O 0.458 3.125 0.078", "H -2.563 -1.101 -0.392", "H -2.302 -0.246 -2.735", "H 0.269 -2.473 -2.585", "H 1.864 -2.983 0.694", "H 3.188 -1.411 -0.617", "H 2.861 -1.050 1.752", "H 0.350 2.394 -0.579", "H -0.354 1.322 -2.419", "H -2.266 -0.131 3.042", "H -2.010 -0.061 1.510", "H -0.448 1.035 2.237", "H 0.710 0.142 0.991", "H 0.495 2.000 1.417", "H 1.325 3.513 -0.113"], "saddle 4": ["O -0.756 -1.460 0.575", "Ge 0.632 -1.258 -0.537", "O 0.290 -1.517 -2.268", "O 1.629 -2.657 -0.006", "O -0.760 0.679 -1.179", "Si -1.772 0.676 -2.499", "O -1.335 2.261 0.839", "O 2.117 0.659 2.511", "O -0.649 0.402 2.685", "O 1.724 0.113 -0.196", "H -0.707 -2.331 1.006", "H 0.525 -2.423 -2.529", "H 2.468 -2.724 -0.489", "H -2.597 -0.553 -2.535", "H -0.976 0.785 -3.741", "H -2.669 1.855 -2.385", "H -0.982 1.302 -0.419", "H -1.084 1.671 1.600", "H 2.624 -0.061 2.916", "H 0.329 0.500 2.761", "H -0.726 3.015 0.886", "H -0.752 -0.304 2.009", "H 1.353 0.935 -0.559", "H 2.078 0.435 1.553"], "the products' complex": ["O 2.509 -0.951 3.001", "Ge 1.233 -0.439 1.882", "O 1.769 -0.724 0.223", "O -0.136 -1.419 2.411", "O 0.151 0.527 -1.628", "Si 0.772 1.358 -2.925", "O -1.291 -1.850 -1.555", "O -2.275 -0.937 0.806", "O 0.878 1.317 1.988", "O -1.318 1.606 0.246", "H 3.353 -0.498 2.844", "H 1.196 -0.285 -0.453", "H -0.950 -1.260 1.864", "H 1.605 0.394 -3.677", "H 1.603 2.499 -2.465", "H -0.319 1.872 -3.790", "H -0.716 -1.062 -1.685", "H -0.676 -2.586 -1.410", "H -2.018 -1.364 -0.053", "H -3.160 -1.266 1.025", "H 0.648 1.593 2.891", "H -0.608 1.674 0.922", "H -0.439 1.008 -0.961", "H -1.809 0.792 0.501"], "saddle 5": ["O -0.680 -0.819 1.416", "Ge -0.464 -1.501 -0.234", "O -0.469 -3.251 0.367", "O -1.894 -1.641 -1.333", "O -0.337 0.386 -0.974", "Si -1.338 1.152 -2.048", "O -0.407 1.993 2.145", "O 2.979 -0.415 0.774", "O 1.379 1.611 0.206", "O 1.209 -1.750 -0.902", "H -0.676 0.156 1.460", "H -1.181 -3.390 1.010", "H -2.238 -2.547 -1.307", "H -0.816 2.536 -2.193", "H -2.732 1.225 -1.548", "H -1.321 0.497 -3.377", "H 2.921 -0.708 1.697", "H -0.183 2.075 3.086", "H 0.865 1.871 1.018", "H 2.426 -1.054 0.264", "H 2.040 0.907 0.495", "H 0.571 1.036 -0.413", "H -1.040 2.708 1.970", "H 1.387 -1.075 -1.576"]}, "run_times": ["search by a learned potential (OrbMol-v2) plus a model of solvation (24 atoms): 663 s on 32 vCPUs (AMD EPYC).", "convergence of saddles, with the descents to their ends, by B3LYP-D4 in C-PCM water, in PySCF, 7 runs (24 atoms): 369 to 657 s each on 8 vCPUs (AMD EPYC, Intel Xeon).", "relaxation of the lowest candidates by B3LYP-D4 in C-PCM water, in PySCF, 6 runs (24 atoms): 57 to 402 s each on 8 vCPUs (AMD EPYC, Intel Xeon).", "vibrations by B3LYP-D4 in C-PCM water, in PySCF, 10 runs (24 atoms): 629 to 831 s each on 16 vCPUs (AMD EPYC, Intel Xeon).", "search by a learned potential (OrbMol-v2) plus a model of solvation, 2 runs (12 atoms): 72 to 287 s each on 16 vCPUs (AMD EPYC).", "relaxation of the lowest candidates by B3LYP-D4 in C-PCM water, in PySCF, 5 runs (3 to 12 atoms): 17 to 307 s each on 4 vCPUs (AMD EPYC, Intel Xeon).", "vibrations by B3LYP-D4 in C-PCM water, in PySCF, 5 runs (3 to 12 atoms): 7 to 275 s each on 4 vCPUs (AMD EPYC, Intel Xeon).", "search by a learned potential (OrbMol-v2) plus a model of solvation, 3 runs (3 to 9 atoms): 10 to 198 s each on 4 vCPUs (AMD EPYC, Intel Xeon).", "def2-TZVPD single points in PySCF, in four functionals in SMD water, and in ωB97M-V also in C-PCM and a vacuum, 15 runs (3 to 24 atoms): 18 to 898 s each on 4 vCPUs (AMD EPYC, Intel Xeon)."]}